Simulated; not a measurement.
{"formula": "BaRhGa2", "space_group": "Pmmn", "property": "plasma frequency and Fermi velocity", "method": {"name": "r²SCAN", "program": "The DFT code and BoltzTraP2 26.3.1", "known_error": "In our tests on 28 metals, its plasma frequencies missed the measured ones by 13% in the median and were mostly too high, most of all in the magnets Fe and FeSn, at 1.7 and 2.6 times the measured."}, "notes": ["BoltzTraP2 interpolated the bands from 1264 irreducible k-points. The sums over the Fermi surface are at 300 K, without spin–orbit coupling. The plasma frequency is Drude's, unscreened. All electrons are taken to have one mean free path λ, which isn't calculated. Correlations that make electrons heavier are left out."], "caution": "The crystal's structure or ground state is in some doubt; see the notes after the results.", "values": {"plasma_frequency_eV": 3.75, "rms_fermi_velocity_1e5_m_per_s": 4.57, "resistivity_times_mean_free_path_1e-16_ohm_m2": 16.8, "lowest_plasma_frequency_eV": 2.07, "highest_plasma_frequency_eV": 4.9, "resistivity_times_mean_free_path_along_best_axis_1e-16_ohm_m2": 10.7, "resistivity_times_mean_free_path_along_worst_axis_1e-16_ohm_m2": 46.0}, "structure": {"origin_choice": 2, "cell": {"a": 4.21, "b": 6.991, "c": 6.43}, "sites": [["Ba", "2a", 0.25, 0.25, 0.1016], ["Rh", "2b", 0.25, 0.75, 0.3777], ["Ga", "4e", 0.25, 0.0464, 0.6135]], "relaxed_in": "r²SCAN", "starting_structure": "a calculated one from the Alexandria database"}, "ground_state": {"method": "r²SCAN", "program": "dft", "energy_above_hull_meV_per_atom": 76, "magnetic_order": "none"}, "notes_on_the_results": {"notes": ["The plasma frequency is 4.90 eV along a, 3.73 along b and 2.07 along c, with a root mean square of 3.75. On their own k-mesh, these sums have 0.61 states per eV and atom at the Fermi level.", "The resistivity times λ is 10.7 × 10⁻¹⁶ Ω m² along a, 15.9 along b and 46.0 along c, with a harmonic mean of 16.8.", "The remaining notes are on the crystal's structure and ground state.", "Another structure of this formula, one built by analogy with a form of BaRhIn₂, in space group Cmcm, lies 20 meV per atom below the crystal."]}, "run_times": {"this_property": ["r²SCAN single point with band energies (8 atoms, 240 k-points, bands at 81 k-points): 25 s on 4 vCPUs (Intel Xeon).", "r²SCAN single point with band energies, 6 runs (8 atoms, 240 k-points): from 8 s (bands at 192 k-points) to 25 s (bands at 1,264 k-points) on 16 vCPUs (Intel Xeon), summing to 81 s.", "BoltzTraP2, band interpolation and Boltzmann transport, 4 runs (8 atoms, 6 bands): from 3 s (81 irreducible k-points) to 8 s (1,264 irreducible k-points) on 4 vCPUs (AMD EPYC), summing to 18 s.", "Together these used 24 vCPU-minutes."]}}